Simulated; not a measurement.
{"material": "amorphous Y₀.₉Hf₀.₁O₁.₅₅ on SiGe₃", "family": "amorphous insulators on silicon, germanium and other cubic channels", "design": {"channel": "SiGe3", "host": "Y", "guest": "Hf", "share": 0.1, "nitrogen": 0}, "what": "one periodic stack of amorphous Y₀.₉Hf₀.₁O₁.₅₅ and SiGe₃(001), with two interfaces", "formula": "Hf5Y42Ge64O89Si24", "method": "A stack is periodic, with two abrupt interfaces on SiGe₃(001), and has no native oxide, interlayer, hydrogen or fixed charge. The insulator has just enough extra anions to take the electrons of the faces' cut bonds. The channel is an unstrained, ordered cell of eight atoms, and not a random alloy. The insulator was melted and quenched between the faces by the learned potential PET-MAD, with every mass set to 25 u, under restraints that keep the channel whole, its back bonds free of anions, the anions apart and the film unpolarised. Then r²SCAN relaxed it for up to about eight steps at one k-point, with the channel's inner planes held, and lined up the two sides by the potentials at their atoms. The insulator's edges are medians over 6 cells of the glass alone, which PET-MAD quenched and r²SCAN relaxed. They are from PBE0 with 1/ε∞ of exact exchange, in one snapshot of PET-MAD's zero-point and 300 K vibrations. The channel's edges are HSE06's at r²SCAN's lattice, with the valence edge raised as spin–orbit coupling raises r²SCAN's. The code is our DFT code, but for the channel's lattice and spin–orbit shift and the glass's ε∞, which are VASP's.", "check_against_measurements": {"summary": "This method failed its check, against internal photoemission from one group on 12 channels and photoemission from seven groups on silicon. Between channels, a change in the insulator's conduction edge over the channel's valence edge was 0.68 eV off (root mean square), where 0.5 was allowed and predicting no change gives 0.70. A change of insulator was 0.69 eV off for electrons, against 0.64, and 0.87 for holes, against 0.92. Without silica, both were about twice as far off as predicting no change. Against internal photoemission, the conduction edges of insulators other than silica lay 0.5 eV too low on silicon, on average, and 0.5 eV too high on germanium. Barriers for holes were 0.7 eV too high on average, and Al₂O₃'s and HfO₂'s on silicon 0.9 to 2.3 eV too high. Nine of the alloy channels weren't compared, SiGe among them. The channel's gap, which the barrier for electrons subtracts, is unchecked, as are the density, the permittivity and the bonds.", "properties": {}}, "caveats": ["The potential feels no long-range field, and it sets where the ions near the interface end up, and so the interface's dipole. Melting eight pairs again in r²SCAN moved their mean barriers by up to 0.7 eV, and the standard errors leave that out.", "A stack has a gap if r²SCAN gives it over 0.3 eV at its one k-point. The others are averaged in, and the mean is unsound if they are the majority.", "By our own rule, a cell is partly crystallised if its cations' strongest Bragg peak is over half a perfect crystal's. Glassy ones have 0.15 to 0.4 of it, and some lie between.", "The hybrid's gaps of these glasses can miss those of real films by about 2 eV either way. Silica's is 9.9 eV against a measured 8.9 (Afanas'ev and Stesmans, 2000)."], "this_stack": {"electron_barrier_ev": 1.586, "hole_barrier_ev": 3.343, "r2scan_gap_at_one_k_point_ev": 0.157}, "mean_of_all_stacks": {"electron_barrier_ev": 2.135, "hole_barrier_ev": 2.794, "percent_with_a_gap": 80.0}, "partly_crystallised": false, "strongest_bragg_peak_of_the_cations": 0.231, "mean_atom_of_the_channel_faces": {"bonds_to_insulator_anions": 2.062, "bonds_to_insulator_cations": 0.0, "bonds_along_the_face": 0.0, "share_with_under_four_bonds": 0.0}, "largest_force_left_ev_angstrom": 0.475, "quench_ps": 13.8, "structure_from_learned_potential": {"lattice_angstrom": [[11.229, 0.0, 0.0], [0.0, 11.229, 0.0], [0.0, 0.0, 31.902]], "sites_fractional": [["Ge", 0.0246, 0.0073, 0.44], ["Ge", 0.2126, 0.2443, 0.4392], ["Ge", 0.9952, 0.4934, 0.4356], ["Ge", 0.2734, 0.7666, 0.4342], ["Ge", 0.4883, 0.9867, 0.4378], ["Ge", 0.7903, 0.2628, 0.4454], ["Ge", 0.5186, 0.5247, 0.4474], ["Ge", 0.7379, 0.7316, 0.4396], ["Ge", 0.3664, 0.1275, 0.3986], ["Ge", 0.384, 0.6185, 0.3951], ["Ge", 0.8753, 0.115, 0.397], ["Ge", 0.8694, 0.6215, 0.3935], ["Si", 0.1246, 0.3801, 0.3903], ["Si", 0.135, 0.8818, 0.3926], ["Si", 0.6325, 0.378, 0.4044], ["Si", 0.6284, 0.8747, 0.3958], ["Si", 0.2532, 0.0044, 0.3509], ["Si", 0.2533, 0.5012, 0.3515], ["Si", 0.7483, 0.9976, 0.3529], ["Si", 0.7449, 0.4938, 0.3533], ["Ge", 0.9973, 0.248, 0.3518], ["Ge", 0.0019, 0.7527, 0.3532], ["Ge", 0.5034, 0.2551, 0.3573], ["Ge", 0.5042, 0.7517, 0.352], ["Ge", 0.1264, 0.1236, 0.308], ["Ge", 0.3736, 0.3764, 0.308], ["Ge", 0.1264, 0.6236, 0.308], ["Ge", 0.3736, 0.8764, 0.308], ["Ge", 0.6264, 0.1236, 0.308], ["Ge", 0.8736, 0.3764, 0.308], ["Ge", 0.6264, 0.6236, 0.308], ["Ge", 0.8736, 0.8764, 0.308], ["Ge", 0.0014, 0.9986, 0.263], ["Ge", 0.2486, 0.2514, 0.263], ["Ge", 0.0014, 0.4986, 0.263], ["Ge", 0.2486, 0.7514, 0.263], ["Ge", 0.5014, 0.9986, 0.263], ["Ge", 0.7486, 0.2514, 0.263], ["Ge", 0.5014, 0.4986, 0.263], ["Ge", 0.7486, 0.7514, 0.263], ["Ge", 0.3736, 0.1236, 0.219], ["Ge", 0.3736, 0.6236, 0.219], ["Ge", 0.8736, 0.1236, 0.219], ["Ge", 0.8736, 0.6236, 0.219], ["Si", 0.1264, 0.3764, 0.219], ["Si", 0.1264, 0.8764, 0.219], ["Si", 0.6264, 0.3764, 0.219], ["Si", 0.6264, 0.8764, 0.219], ["Si", 0.2486, 0.9986, 0.176], ["Si", 0.2486, 0.4986, 0.176], ["Si", 0.7486, 0.9986, 0.176], ["Si", 0.7486, 0.4986, 0.176], ["Ge", 0.0014, 0.2514, 0.176], ["Ge", 0.0014, 0.7514, 0.176], ["Ge", 0.5014, 0.2514, 0.176], ["Ge", 0.5014, 0.7514, 0.176], ["Ge", 0.1264, 0.1236, 0.132], ["Ge", 0.3736, 0.3764, 0.132], ["Ge", 0.1264, 0.6236, 0.132], ["Ge", 0.3736, 0.8764, 0.132], ["Ge", 0.6264, 0.1236, 0.132], ["Ge", 0.8736, 0.3764, 0.132], ["Ge", 0.6264, 0.6236, 0.132], ["Ge", 0.8736, 0.8764, 0.132], ["Ge", 0.9903, 0.0116, 0.0857], ["Ge", 0.2523, 0.2501, 0.087], ["Ge", 0.998, 0.5003, 0.0829], ["Ge", 0.2437, 0.758, 0.0856], ["Ge", 0.4994, 0.0038, 0.0837], ["Ge", 0.7482, 0.2549, 0.0828], ["Ge", 0.4986, 0.503, 0.0882], ["Ge", 0.7536, 0.7464, 0.0849], ["Ge", 0.3665, 0.1308, 0.0365], ["Ge", 0.3824, 0.6367, 0.0443], ["Ge", 0.8661, 0.1274, 0.0329], ["Ge", 0.868, 0.6209, 0.0325], ["Si", 0.1317, 0.3713, 0.0429], ["Si", 0.122, 0.8955, 0.044], ["Si", 0.6231, 0.3926, 0.0418], ["Si", 0.6414, 0.8854, 0.0433], ["Si", 0.2171, 0.0224, 0.9946], ["Si", 0.3171, 0.5206, 0.9883], ["Si", 0.7642, 0.9731, 0.9914], ["Si", 0.6978, 0.5307, 0.9906], ["Ge", 0.0303, 0.2402, 0.9957], ["Ge", 0.9894, 0.7879, 0.9982], ["Ge", 0.4848, 0.2865, 0.9966], ["Ge", 0.5173, 0.7575, 0.003], ["Y", 0.764, 0.5399, 0.8424], ["Y", 0.9085, 0.7773, 0.7465], ["O", 0.6799, 0.0827, 0.7037], ["O", 0.0162, 0.5186, 0.7334], ["O", 0.2588, 0.4134, 0.6821], ["O", 0.3834, 0.8707, 0.4564], ["Hf", 0.1155, 0.5412, 0.6835], ["Y", 0.3473, 0.052, 0.6569], ["O", 0.2449, 0.9004, 0.7918], ["O", 0.7527, 0.73, 0.8741], ["O", 0.997, 0.989, 0.7564], ["O", 0.5341, 0.8565, 0.5443], ["O", 0.737, 0.2138, 0.6246], ["O", 0.0212, 0.6422, 0.6424], ["Y", 0.357, 0.5899, 0.8374], ["O", 0.0693, 0.7752, 0.9487], ["Y", 0.1808, 0.7456, 0.6117], ["Y", 0.5704, 0.7297, 0.9022], ["O", 0.6166, 0.6474, 0.974], ["O", 0.949, 0.8965, 0.8655], ["O", 0.925, 0.5171, 0.8932], ["Y", 0.0606, 0.0353, 0.8979], ["Y", 0.3393, 0.8332, 0.5288], ["O", 0.5662, 0.9134, 0.8778], ["O", 0.0278, 0.3449, 0.9525], ["O", 0.1186, 0.3795, 0.8479], ["O", 0.722, 0.3444, 0.8665], ["O", 0.5381, 0.694, 0.6765], ["O", 0.2617, 0.6497, 0.6777], ["O", 0.2639, 0.1685, 0.6147], ["O", 0.5176, 0.9899, 0.6289], ["O", 0.8777, 0.8668, 0.6796], ["O", 0.5057, 0.3054, 0.8372], ["O", 0.4548, 0.8107, 0.9538], ["Y", 0.4906, 0.0282, 0.9324], ["O", 0.3547, 0.7411, 0.5893], ["Y", 0.6036, 0.7183, 0.7421], ["O", 0.6264, 0.6359, 0.4642], ["O", 0.8903, 0.4161, 0.8013], ["O", 0.6084, 0.6197, 0.5791], ["Y", 0.2357, 0.3535, 0.6115], ["O", 0.5093, 0.3871, 0.6304], ["Y", 0.0209, 0.7471, 0.5147], ["O", 0.2087, 0.3279, 0.4854], ["Y", 0.7266, 0.0101, 0.6373], ["O", 0.1883, 0.9357, 0.6358], ["O", 0.444, 0.4938, 0.4944], ["O", 0.444, 0.6306, 0.7727], ["Y", 0.8142, 0.4669, 0.7388], ["O", 0.8845, 0.6859, 0.5677], ["O", 0.2108, 0.6509, 0.7959], ["O", 0.3265, 0.3904, 0.7831], ["O", 0.5871, 0.0552, 0.8125], ["O", 0.5257, 0.2268, 0.9465], ["Y", 0.6131, 0.2824, 0.6769], ["O", 0.3832, 0.1028, 0.8806], ["O", 0.9136, 0.366, 0.4554], ["Y", 0.3039, 0.263, 0.839], ["Y", 0.8461, 0.1354, 0.7329], ["Y", 0.5201, 0.4369, 0.7765], ["O", 0.8168, 0.7671, 0.4851], ["O", 0.8208, 0.1324, 0.8069], ["Y", 0.1143, 0.8, 0.8279], ["O", 0.6823, 0.5529, 0.7819], ["O", 0.1158, 0.3875, 0.5573], ["Y", 0.3994, 0.9654, 0.837], ["Y", 0.0636, 0.5178, 0.8003], ["O", 0.1186, 0.1128, 0.9705], ["Y", 0.4362, 0.5295, 0.6685], ["Y", 0.8315, 0.7138, 0.6449], ["Y", 0.7074, 0.7524, 0.544], ["O", 0.3316, 0.431, 0.8815], ["O", 0.129, 0.1084, 0.8382], ["Hf", 0.1591, 0.0584, 0.775], ["O", 0.8114, 0.2093, 0.4973], ["Y", 0.1572, 0.0391, 0.5745], ["O", 0.4633, 0.8763, 0.7408], ["Y", 0.0125, 0.2742, 0.5173], ["Y", 0.2356, 0.5076, 0.5169], ["Y", 0.5224, 0.0578, 0.7459], ["Y", 0.2759, 0.2723, 0.7313], ["Y", 0.9383, 0.7176, 0.8972], ["O", 0.8206, 0.3123, 0.6983], ["O", 0.5503, 0.0588, 0.4797], ["O", 0.8669, 0.3603, 0.5696], ["O", 0.6781, 0.0123, 0.9541], ["Y", 0.1412, 0.4723, 0.9079], ["O", 0.9378, 0.1021, 0.6723], ["O", 0.3294, 0.0201, 0.543], ["O", 0.0418, 0.5529, 0.4836], ["O", 0.0971, 0.1431, 0.4597], ["Y", 0.5225, 0.7877, 0.6155], ["O", 0.0986, 0.7825, 0.7243], ["Hf", 0.6635, 0.2176, 0.8215], ["O", 0.0547, 0.4128, 0.6413], ["O", 0.1011, 0.2325, 0.766], ["Y", 0.8555, 0.3447, 0.9192], ["O", 0.8706, 0.8824, 0.9737], ["O", 0.1433, 0.6592, 0.8802], ["O", 0.1421, 0.856, 0.5552], ["O", 0.0104, 0.9249, 0.4846], ["O", 0.417, 0.4246, 0.9704], ["O", 0.7163, 0.8298, 0.6111], ["O", 0.2768, 0.9479, 0.9565], ["O", 0.1286, 0.6247, 0.5592], ["Y", 0.9838, 0.5192, 0.5828], ["O", 0.5598, 0.4466, 0.7114], ["Y", 0.5261, 0.3904, 0.9005], ["Y", 0.9812, 0.2439, 0.8265], ["O", 0.3408, 0.1255, 0.7863], ["Y", 0.7477, 0.9181, 0.8378], ["O", 0.2149, 0.0672, 0.7132], ["O", 0.7155, 0.0472, 0.5674], ["O", 0.5566, 0.5596, 0.8656], ["O", 0.9364, 0.1847, 0.8904], ["O", 0.2041, 0.4427, 0.0047], ["Y", 0.5222, 0.0546, 0.5472], ["Hf", 0.2561, 0.7795, 0.9229], ["Hf", 0.7492, 0.2178, 0.5584], ["O", 0.6476, 0.2763, 0.7648], ["O", 0.9981, 0.1565, 0.5722], ["O", 0.2281, 0.711, 0.4839], ["O", 0.2692, 0.6011, 0.9495], ["O", 0.3809, 0.7477, 0.8761], ["O", 0.4393, 0.1862, 0.7], ["O", 0.2004, 0.8971, 0.8803], ["O", 0.7946, 0.6484, 0.7106], ["Y", 0.0581, 0.9531, 0.6871], ["O", 0.7386, 0.8395, 0.7774], ["O", 0.7064, 0.449, 0.9486], ["Y", 0.2938, 0.7552, 0.7427], ["Y", 0.9253, 0.2604, 0.6353], ["Y", 0.5248, 0.4503, 0.5638], ["O", 0.3394, 0.4717, 0.5746], ["O", 0.9546, 0.6801, 0.8124], ["O", 0.5871, 0.2638, 0.5474]]}, "structure_after_r2scan": {"lattice_angstrom": [[11.229, 0.0, 0.0], [0.0, 11.229, 0.0], [0.0, 0.0, 31.902]], "sites_fractional": [["Ge", 0.0217, 0.0012, 0.4411], ["Ge", 0.2095, 0.2389, 0.4397], ["Ge", 0.9901, 0.4882, 0.4366], ["Ge", 0.2689, 0.7625, 0.4364], ["Ge", 0.4802, 0.9787, 0.44], ["Ge", 0.784, 0.2602, 0.444], ["Ge", 0.5138, 0.5255, 0.4491], ["Ge", 0.734, 0.7278, 0.4411], ["Ge", 0.3642, 0.1219, 0.3996], ["Ge", 0.3796, 0.617, 0.3962], ["Ge", 0.8729, 0.1115, 0.3975], ["Ge", 0.8668, 0.6197, 0.3946], ["Si", 0.123, 0.3771, 0.3915], ["Si", 0.1332, 0.8788, 0.3939], ["Si", 0.6279, 0.3789, 0.4051], ["Si", 0.6251, 0.8726, 0.3979], ["Si", 0.2504, 0.0018, 0.351], ["Si", 0.251, 0.4986, 0.3516], ["Si", 0.7454, 0.9947, 0.3531], ["Si", 0.7427, 0.4932, 0.3531], ["Ge", 0.9959, 0.2458, 0.3519], ["Ge", 0.0004, 0.751, 0.3532], ["Ge", 0.5009, 0.2529, 0.3572], ["Ge", 0.5026, 0.7498, 0.3526], ["Ge", 0.1264, 0.1236, 0.308], ["Ge", 0.3736, 0.3764, 0.308], ["Ge", 0.1264, 0.6236, 0.308], ["Ge", 0.3736, 0.8764, 0.308], ["Ge", 0.6264, 0.1236, 0.308], ["Ge", 0.8736, 0.3764, 0.308], ["Ge", 0.6264, 0.6236, 0.308], ["Ge", 0.8736, 0.8764, 0.308], ["Ge", 0.0014, 0.9986, 0.263], ["Ge", 0.2486, 0.2514, 0.263], ["Ge", 0.0014, 0.4986, 0.263], ["Ge", 0.2486, 0.7514, 0.263], ["Ge", 0.5014, 0.9986, 0.263], ["Ge", 0.7486, 0.2514, 0.263], ["Ge", 0.5014, 0.4986, 0.263], ["Ge", 0.7486, 0.7514, 0.263], ["Ge", 0.3736, 0.1236, 0.219], ["Ge", 0.3736, 0.6236, 0.219], ["Ge", 0.8736, 0.1236, 0.219], ["Ge", 0.8736, 0.6236, 0.219], ["Si", 0.1264, 0.3764, 0.219], ["Si", 0.1264, 0.8764, 0.219], ["Si", 0.6264, 0.3764, 0.219], ["Si", 0.6264, 0.8764, 0.219], ["Si", 0.2486, 0.9986, 0.176], ["Si", 0.2486, 0.4986, 0.176], ["Si", 0.7486, 0.9986, 0.176], ["Si", 0.7486, 0.4986, 0.176], ["Ge", 0.0014, 0.2514, 0.176], ["Ge", 0.0014, 0.7514, 0.176], ["Ge", 0.5014, 0.2514, 0.176], ["Ge", 0.5014, 0.7514, 0.176], ["Ge", 0.1264, 0.1236, 0.132], ["Ge", 0.3736, 0.3764, 0.132], ["Ge", 0.1264, 0.6236, 0.132], ["Ge", 0.3736, 0.8764, 0.132], ["Ge", 0.6264, 0.1236, 0.132], ["Ge", 0.8736, 0.3764, 0.132], ["Ge", 0.6264, 0.6236, 0.132], ["Ge", 0.8736, 0.8764, 0.132], ["Ge", 0.9939, 0.0075, 0.0864], ["Ge", 0.2529, 0.2479, 0.0859], ["Ge", 0.0004, 0.499, 0.0826], ["Ge", 0.2462, 0.7542, 0.0861], ["Ge", 0.5019, 0.002, 0.0836], ["Ge", 0.7501, 0.2509, 0.0835], ["Ge", 0.5002, 0.5023, 0.0881], ["Ge", 0.758, 0.7422, 0.0861], ["Ge", 0.362, 0.1185, 0.0346], ["Ge", 0.3857, 0.6374, 0.0436], ["Ge", 0.8756, 0.1282, 0.0354], ["Ge", 0.8654, 0.6127, 0.0332], ["Si", 0.127, 0.3674, 0.0425], ["Si", 0.1198, 0.884, 0.045], ["Si", 0.6251, 0.3854, 0.0434], ["Si", 0.65, 0.8839, 0.0461], ["Si", 0.216, 0.995, 0.9927], ["Si", 0.3176, 0.5136, 0.9898], ["Si", 0.7761, 0.9765, 0.9953], ["Si", 0.6985, 0.517, 0.9914], ["Ge", 0.0463, 0.2199, 0.9973], ["Ge", 0.9854, 0.7756, 0.9994], ["Ge", 0.4864, 0.277, 0.9992], ["Ge", 0.5353, 0.7537, 0.0054], ["Y", 0.7667, 0.5208, 0.8445], ["Y", 0.9001, 0.7288, 0.7479], ["O", 0.66, 0.074, 0.7045], ["O", 0.0052, 0.5256, 0.7354], ["O", 0.2457, 0.404, 0.6797], ["O", 0.3764, 0.8646, 0.4608], ["Hf", 0.1007, 0.5203, 0.6837], ["Y", 0.3292, 0.0385, 0.6546], ["O", 0.2588, 0.9021, 0.7957], ["O", 0.7533, 0.7008, 0.8765], ["O", 0.9999, 0.051, 0.7571], ["O", 0.5218, 0.8462, 0.5483], ["O", 0.7183, 0.2049, 0.6241], ["O", 0.0092, 0.622, 0.6434], ["Y", 0.3455, 0.5803, 0.8419], ["O", 0.0558, 0.7421, 0.9492], ["Y", 0.1613, 0.736, 0.6143], ["Y", 0.5743, 0.7176, 0.9034], ["O", 0.6174, 0.6331, 0.975], ["O", 0.9394, 0.8822, 0.861], ["O", 0.9248, 0.494, 0.8947], ["Y", 0.0522, 0.0218, 0.8962], ["Y", 0.3284, 0.82, 0.5329], ["O", 0.5852, 0.902, 0.8778], ["O", 0.0295, 0.3163, 0.9517], ["O", 0.1127, 0.3581, 0.8516], ["O", 0.7159, 0.327, 0.8673], ["O", 0.5201, 0.6781, 0.679], ["O", 0.2328, 0.6441, 0.6847], ["O", 0.2353, 0.1563, 0.616], ["O", 0.5049, 0.9793, 0.6296], ["O", 0.8916, 0.8271, 0.6872], ["O", 0.4998, 0.2923, 0.8379], ["O", 0.5046, 0.8292, 0.9574], ["Y", 0.5191, 0.0197, 0.9338], ["O", 0.3406, 0.7325, 0.5962], ["Y", 0.5981, 0.7083, 0.7429], ["O", 0.6205, 0.6367, 0.4669], ["O", 0.8965, 0.3916, 0.8005], ["O", 0.601, 0.618, 0.5801], ["Y", 0.2134, 0.3391, 0.61], ["O", 0.5237, 0.397, 0.6323], ["Y", 0.0135, 0.7386, 0.5145], ["O", 0.207, 0.3202, 0.4868], ["Y", 0.7081, 0.0077, 0.6374], ["O", 0.1589, 0.9248, 0.6385], ["O", 0.4379, 0.4945, 0.4966], ["O", 0.4456, 0.6327, 0.7791], ["Y", 0.8113, 0.4453, 0.7411], ["O", 0.8754, 0.6794, 0.5702], ["O", 0.2069, 0.6433, 0.7968], ["O", 0.3232, 0.4083, 0.7927], ["O", 0.5763, 0.0432, 0.8095], ["O", 0.5307, 0.2202, 0.9492], ["Y", 0.5976, 0.2748, 0.6773], ["O", 0.3934, 0.0828, 0.8842], ["O", 0.9084, 0.3604, 0.4567], ["Y", 0.294, 0.257, 0.8397], ["Y", 0.8234, 0.1293, 0.7333], ["Y", 0.5186, 0.4393, 0.7843], ["O", 0.8128, 0.7617, 0.4874], ["O", 0.8064, 0.1094, 0.8087], ["Y", 0.1038, 0.797, 0.8212], ["O", 0.6863, 0.543, 0.7827], ["O", 0.1014, 0.377, 0.556], ["Y", 0.4101, 0.9466, 0.8417], ["Y", 0.0716, 0.4948, 0.803], ["O", 0.1253, 0.0761, 0.963], ["Y", 0.4169, 0.5208, 0.6669], ["Y", 0.8222, 0.698, 0.6455], ["Y", 0.7001, 0.7527, 0.5455], ["O", 0.3264, 0.4126, 0.8856], ["O", 0.1365, 0.098, 0.8385], ["Hf", 0.1775, 0.0621, 0.7741], ["O", 0.7994, 0.2055, 0.4967], ["Y", 0.1344, 0.024, 0.5755], ["O", 0.4618, 0.8594, 0.7405], ["Y", 0.0029, 0.2623, 0.5149], ["Y", 0.2275, 0.4991, 0.5177], ["Y", 0.5002, 0.0433, 0.7444], ["Y", 0.3065, 0.2913, 0.7342], ["Y", 0.941, 0.6957, 0.8926], ["O", 0.8085, 0.3006, 0.697], ["O", 0.5362, 0.0485, 0.4836], ["O", 0.8487, 0.3507, 0.5713], ["O", 0.703, 0.0288, 0.9563], ["Y", 0.1373, 0.4499, 0.9115], ["O", 0.9044, 0.0778, 0.6707], ["O", 0.3155, 0.0041, 0.5503], ["O", 0.0334, 0.5444, 0.4861], ["O", 0.0924, 0.1388, 0.461], ["Y", 0.5147, 0.7769, 0.6175], ["O", 0.0805, 0.8107, 0.7481], ["Hf", 0.6545, 0.2053, 0.8217], ["O", 0.0364, 0.3939, 0.6411], ["O", 0.1424, 0.2478, 0.7704], ["Y", 0.8537, 0.3216, 0.9197], ["O", 0.8773, 0.8818, 0.9773], ["O", 0.1473, 0.6318, 0.8789], ["O", 0.13, 0.8411, 0.5575], ["O", 0.0119, 0.922, 0.4873], ["O", 0.4159, 0.4137, 0.9741], ["O", 0.7095, 0.8238, 0.6156], ["O", 0.2728, 0.8945, 0.9619], ["O", 0.1204, 0.6119, 0.5615], ["Y", 0.9695, 0.5074, 0.5815], ["O", 0.4916, 0.413, 0.7178], ["Y", 0.5204, 0.3755, 0.9019], ["Y", 0.981, 0.217, 0.8223], ["O", 0.3503, 0.1359, 0.7828], ["Y", 0.7514, 0.9131, 0.8348], ["O", 0.2246, 0.034, 0.7139], ["O", 0.7026, 0.0377, 0.5672], ["O", 0.5487, 0.5429, 0.8656], ["O", 0.9296, 0.1686, 0.886], ["O", 0.1969, 0.4422, 0.0042], ["Y", 0.5067, 0.045, 0.5495], ["Hf", 0.2363, 0.758, 0.9209], ["Hf", 0.7345, 0.2091, 0.5569], ["O", 0.6582, 0.2826, 0.7672], ["O", 0.9811, 0.1481, 0.5718], ["O", 0.2199, 0.7035, 0.4858], ["O", 0.2763, 0.591, 0.9494], ["O", 0.382, 0.7458, 0.88], ["O", 0.4291, 0.1731, 0.6953], ["O", 0.1771, 0.8761, 0.8803], ["O", 0.7754, 0.6182, 0.7078], ["Y", 0.0418, 0.9502, 0.6947], ["O", 0.7436, 0.8184, 0.7766], ["O", 0.7097, 0.4358, 0.9494], ["Y", 0.2931, 0.7504, 0.7464], ["Y", 0.9082, 0.2432, 0.6336], ["Y", 0.5186, 0.4469, 0.5643], ["O", 0.3321, 0.4577, 0.5784], ["O", 0.9514, 0.6507, 0.8174], ["O", 0.5712, 0.2559, 0.5494]]}, "definitions": "The barrier for holes is the channel's valence edge less the insulator's, and that for electrons is the insulator's conduction edge less the channel's. By our own rule, the glass's valence edge passes over one filled level for every 20 anions, which in oxides usually puts it 0.2 to 0.7 eV under the highest, and with nitrogen can put it further. Its conduction edge passes over up to as many empty levels that are spread over fewer than ten atoms.", "run_times": ["r²SCAN and HSE06 on the channel's crystal in our DFT code (8 atoms): 227 s on 16 vCPUs (AMD EPYC).", "melt, quench and vibrations of the glass with PET-MAD, 6 runs (102 atoms): 1,525 to 1,653 s each on 4 vCPUs (AMD EPYC).", "r²SCAN relaxation of the glass in our DFT code, 6 runs (102 atoms): 103 to 610 s each on 16 vCPUs (AMD EPYC, Intel Xeon).", "levels of the glass in our DFT code, once with HSE06 and twice with dielectric-dependent PBE0, 6 runs (102 atoms): 237 to 523 s each on 16 vCPUs (AMD EPYC).", "melt and quench of the insulator on the channel with PET-MAD, 10 runs (224 atoms): 511 to 1,860 s each on 16 vCPUs (AMD EPYC, Intel Xeon).", "r²SCAN relaxation of the stack in our DFT code, 10 runs (224 atoms): 232 to 543 s each on 16 vCPUs (AMD EPYC, Intel Xeon)."]}